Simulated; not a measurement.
{"formula": "MnRuSb6", "space_group": "C2/m", "property": "plasma frequency and Fermi velocity", "method": {"name": "r²SCAN+rVV10", "program": "The DFT code and BoltzTraP2 26.3.1", "known_error": "In our tests on 28 metals, its plasma frequencies missed the measured ones by 13% in the median and were mostly too high, most of all in the magnets Fe and FeSn, at 1.7 and 2.6 times the measured."}, "notes": ["BoltzTraP2 interpolated the bands from 2858 irreducible k-points. The sums over the Fermi surface are at 300 K, without spin–orbit coupling. The plasma frequency is Drude's, unscreened. All electrons are taken to have one mean free path λ, which isn't calculated. Correlations that make electrons heavier are left out.", "These are the figures of the magnetic order that is given, and can change much with that order.", "The remaining notes are on the crystal's structure and ground state.", "r²SCAN+rVV10 can give a metal moments that are too large, or that the real one lacks, and can choose the wrong order."], "caution": "Some of these results are doubtful; see the notes after them.", "structure": {"cell": {"a": 13.234, "b": 9.343, "c": 9.386, "beta": 134.84}, "sites": [["Mn", "4e", 0.25, 0.25, 0], ["Ru", "4f", 0.25, 0.25, 0.5], ["Sb", "4i", 0.1518, 0, 0.8012], ["Sb", "4i", 0.1539, 0, 0.484], ["Sb", "8j", 0.0063, 0.3408, 0.1591], ["Sb", "8j", 0.1585, 0.3464, 0.6531]], "relaxed_in": "r²SCAN+rVV10", "starting_structure": "a calculated one from the Alexandria database"}, "values": {"plasma_frequency_eV": 0.79, "rms_fermi_velocity_1e5_m_per_s": 4.2, "resistivity_times_mean_free_path_1e-16_ohm_m2": 366, "lowest_plasma_frequency_eV": 0.76, "highest_plasma_frequency_eV": 0.83, "resistivity_times_mean_free_path_along_best_axis_1e-16_ohm_m2": 326, "resistivity_times_mean_free_path_along_worst_axis_1e-16_ohm_m2": 396, "spin_polarisation_of_current_percent": -8}, "ground_state": {"method": "r²SCAN+rVV10", "program": "dft", "energy_above_hull_meV_per_atom": 15, "magnetic_order": "ferromagnetic", "kind_of_order_is_decided_in_this_method": false}, "notes_on_the_results": {"notes": ["The plasma frequency is 0.83 eV at 4° from the normal to the ab plane, 0.77 along b and 0.76 at 4° from a, with a root mean square of 0.79.", "The resistivity times λ is 326 × 10⁻¹⁶ Ω m² normal to the ab plane, 383 along b and 396 along a, with a harmonic mean of 366.", "The mean plasma frequency is 0.53 eV for the majority spin and 0.58 eV for the minority spin, which add in squares. In these sums the two spins have 0.02 and 0.02 states per eV and atom, with root-mean-square velocities of 4.24 and 4.16 × 10⁵ m/s. With one relaxation time, the current's spin polarisation is 8%, in favour of the minority spin.", "In this method it has few carriers, whose number rests on a slight overlap of the bands, so these figures are only rough.", "The remaining notes are on the crystal's structure and ground state.", "The magnetic order is undecided, since the lowest states are too close to rank with confidence."]}, "run_times": {"this_property": ["r²SCAN+rVV10 single point with band energies, 16 runs (16 atoms, 256 k-points, spin-polarised): from 64 s (bands at 57 k-points) to 3.1 min (bands at 320 k-points) on 16 vCPUs (AMD EPYC), summing to 34 min.", "BoltzTraP2, band interpolation and Boltzmann transport, 5 runs (16 atoms): from 3 s (7 bands, 57 irreducible k-points) to 49 s (8 bands, 2,858 irreducible k-points) on 4 vCPUs (AMD EPYC), summing to 65 s.", "Together these used 9.1 vCPU-hours."]}}